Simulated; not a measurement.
{"title": "Dissociative adsorption, on bare Ir(111): SiH₂Cl₂ dissociates at its bond to Cl", "sort": "dissociative adsorption", "process": "Steps of this sort occur in chemical vapour and atomic layer deposition. These molecules and this surface are one of many combinations that were calculated for comparison, and need not be a working process.", "equation": "SiH₂Cl₂ → SiH₂Cl* + Cl*", "notation": "A star marks what is bound to the surface.", "surface": "bare Ir(111)", "molecules": ["SiH₂Cl₂, dichlorosilane (DCS)"], "series": [{"series": "on several surfaces: SiH₂Cl₂ dissociates at its bond to Cl", "what_changes": "the surface", "here": "bare Ir(111)"}, {"series": "on bare Ir(111): a precursor of Si dissociates at its bond to Cl", "what_changes": "the rest of the precursor", "here": "SiH₂Cl₂"}, {"series": "on bare Ir(111): SiH₂Cl₂ loses one Cl after another, the first as it arrives from the gas", "what_changes": "the number of ligands already lost", "here": 0}], "method": {"slab": "The slab was cut from the bulk crystal, with 4 atomic layers. The lowest 2 are held at the bulk's places. The cell has r²SCAN+rVV10's own lattice constants. For this record DFT relaxed all but the 32 held atoms of the slab's 64 (Ir₆₄), in a periodic cell of 10.84 by 10.84 Å at 120° (1.02 nm²) that is 25 Å high.", "dft": "Plane-wave PAW DFT in our DFT code, with a cutoff of 570 eV (around which the plane waves fade out), a 3×3 mesh of k-points shifted from Γ by 0.5 and 0.5 of a step, Gaussian smearing of 0.2 eV and a dipole correction. Each gas is one molecule in a box, at the same cutoff. Structures were converged on r²SCAN+rVV10's own forces, to 0.03 eV/Å unless a doubt says otherwise, by our optimiser, in which a learned potential only chooses the next point. Each energy is then a single point with a search for lower electronic states, magnetic ones included. The values in rev-vdW-DF2 and RPBE are such single points on r²SCAN+rVV10's structures, and not those methods' own minima or saddles. RPBE has no dispersion term, so can put a state that dispersion binds, as it does a large adsorbed molecule, far too high.", "search": "Paths were searched with the potential PET-MAD (PET-MAD-S 1.6, learned from r²SCAN without spin), with D3(BJ) added. From 6 choices of reacting atoms it relaxed 240 poses with the bonds half made, tried to climb from 31 of them to saddles, and drove the bonds from 78 other starts, and found 1 path. The choices were of these sorts: over one Ir atom; with the molecule's Si brought to an Ir atom bonded to nine Ir, and its Cl to an Ir atom bonded to nine Ir; with only the ligand brought to an Ir atom bonded to nine Ir. A second learned potential made 78 further searches for saddles and relaxed 200 poses of the adsorbed gas. One of the lowest paths was then tried in DFT. A path, or another reaction altogether, may exist.", "zero_point_terms": "They are harmonic, from the vibrations of 6 atoms at and around the reacting bonds, with all the others held. Each is for r²SCAN+rVV10's own states, and needn't suit a method whose value is between others.", "warnings": "The optimiser's points go through the program's interface for dynamics, which can warn of a trajectory's energy whenever the search jumps to an unrelated structure. A real change of electronic state at a given structure shows against its single point, and is then listed as a doubt."}, "known_errors": ["This sort of step missed our check against measurements. Against 10 barriers from the gas to the dissociation of H₂, CH₄ and NH₃ on elemental metals, derived from experiments, r²SCAN+rVV10 was off by 0.34 eV on average (55% of their mean size), and too low in 9. Of 24 differences over 0.3 eV between those cases, r²SCAN+rVV10 had the right sign in 24, and was off by 0.26 eV (35%) on average. Most of the references are for a rigid face, where ours relaxes. That of H₂ on Ru is on the way in from the gas, where ours is a later saddle. No precursor was checked.", "In 97 random steps of this kind, searched with one potential, a second search with twice the tries found a path more than 0.1 eV lower, or one with no barrier, in 16, where barriers averaged 0.9 eV. Three slower ones hadn't ended, and neither search can find a mechanism that wasn't among its routes.", "On our structures, mostly of non-metals, VASP's single points repeated 133 of r²SCAN+rVV10's barriers to 0.008 eV on average (1% of their mean size), and 159 reaction energies to 0.012 eV (1%). A finer k-mesh moved such values by under 0.01 eV on average (under 1%), and by 0.17 eV at most.", "Energies are electronic ones, extrapolated to no smearing, with no zero-point, thermal or entropy terms and no spin–orbit coupling. They hold for this slab and coverage, and the slab's size wasn't varied for this case."], "doubts": ["Some of these results are doubtful; see the notes after them."], "reacting_bonds": {"where_the_product's_search_began": "with only the ligand brought to an Ir atom bonded to nine Ir", "bonds_to_break": ["Si65–Cl68"], "pairs_that_the_search_drew_together": ["Cl68–Ir52"]}, "outcome": "No path for this step was found, so the barrier is unknown. One search ended thus: “It reacted in another way first.” The product is the lowest that a separate search with the potential found, relaxed by DFT.", "values": [{"quantity": "barrier", "definition": "No path was found.", "eV": null}, {"quantity": "reaction energy, with further reactions", "definition": "The energy of the surface after the step less that of the reactants apart. It's negative where the step releases energy. It isn't that of the equation as written, since other bonds have changed too (in the surface after the step, Ir50–Si65, Ir50–H66 and Ir51–Si65 formed, and Si65–H66 parted).", "eV": {"r²SCAN+rVV10": -2.68, "rev-vdW-DF2": -2.16, "RPBE": -0.82}, "agreement": "The slab's 2 methods with dispersion agree on the sign, and span 0.52 eV, or 19% of r²SCAN+rVV10's value. RPBE, without dispersion, has the same sign as r²SCAN+rVV10.", "zero_point_term_to_add_eV": {"r²SCAN+rVV10": -0.03}}], "states": {"about": "All of these are r²SCAN+rVV10's, unless a key names another method. An atom's number is its place in the cell, and a bonded neighbour is any atom within about 1.3 times the sum of the covalent radii, which at a saddle can be a mere contact. Energies count from the surface before the step, with any arriving gas far away. Stiff vibrations are the harmonic ones above 1300 cm⁻¹, of the atoms around the reacting bonds alone. Where a molecule has no bound empty level, its LUMO is a state of its box. A d band's centre is taken from 10 eV below the Fermi level to 5 eV above. The dipole is the whole cell's, and is positive where its positive end is on top.", "in_order": [{"state": "the surface before the step", "is": "a minimum", "bonded_neighbours_Å": {"Ir52": "9 Ir at 2.68 to 2.71"}, "bader_charges_e": {"Ir52": -0.07}, "work_function_eV": 5.63, "d_band_centres_from_the_fermi_level_eV": {"Ir52": -2.39}, "dipole_e_Å": 0.01}, {"state": "the arriving gas", "is": "a molecule of SiH₂Cl₂", "lengths_Å": {"Si65–Cl68": 2.04}, "stiff_vibrations_per_cm": [2266, 2280], "bonded_neighbours_Å": {"Si65": "H66 1.47, H67 1.47, Cl68 2.04, Cl69 2.04", "Cl68": "Si65 2.04"}, "bader_charges_e": {"Si65": 2.91, "Cl68": -0.78}, "homo_lumo_gap_eV": {"r²SCAN+rVV10": 7.38}}, {"state": "the surface after the step", "is": "a minimum", "energy_eV": -2.68, "lengths_Å": {"Si65–Cl68": 5.28, "Cl68–Ir52": 2.49}, "stiff_vibrations_per_cm": [2161, 2224], "bonded_neighbours_Å": {"Ir52": "Cl68 2.49, 9 Ir at 2.64 to 2.79", "Si65": "H67 1.48, Cl69 2.15, Ir51 2.28, Ir50 2.33", "Cl68": "Ir52 2.49, Ir53 2.50, Ir49 2.52"}, "bader_charges_e": {"Ir52": 0.04, "Si65": 2.38, "Cl68": -0.38, "sum over the atoms from the gas": 0.59}, "work_function_eV": 5.11, "dipole_e_Å": 0.3, "other_bonds_since_the_reactants": "Ir49–Cl68, Ir50–Si65, Ir50–H66, Ir51–Si65, Ir53–Cl68 and Ir55–Cl69 formed, and Si65–H66 parted"}]}, "structures": {"about": "Positions in Å of the reacting groups and the atoms that hold them, with the vacuum along +z. The slab is periodic in its plane, so two bonded atoms may be printed a cell apart. The minima and saddles are r²SCAN+rVV10's.", "the surface before the step": "Ir49 0.00 6.26 12.57; Ir50 -1.35 8.61 12.57; Ir51 2.71 1.56 12.57; Ir52 1.36 3.91 12.57; Ir53 2.71 6.26 12.57; Ir55 5.42 1.56 12.57", "the surface after the step": "Ir49 5.40 -3.14 12.57; Ir50 4.09 -0.83 12.80; Ir51 2.69 1.59 12.63; Ir52 1.36 3.87 12.58; Ir53 2.76 6.28 12.59; Ir55 5.47 1.59 12.63; Si65 3.44 0.59 14.53; H66 4.33 -1.35 14.29; H67 2.76 0.19 15.78; Cl68 1.38 5.45 14.51; Cl69 5.22 1.56 15.27"}, "notes_on_the_results": {"doubts": ["By the surface after the step, Ir50–Si65, Ir50–H66 and Ir51–Si65 formed, and Si65–H66 parted too. The equation doesn't show that, and the energies include it.", "One of the potential's lowest adsorbed complexes reacted as DFT relaxed it, by this step or another, so there may be a way with no barrier, or a deeper well before the saddle."]}, "run_times": ["search for the step's paths with the learned potential PET-MAD and D3(BJ), 2 runs (69 atoms): 3,594 to 4,309 s each on 16 vCPUs (AMD EPYC, Intel Xeon).", "first guesses at the step's saddles with the learned potential PET-MAD and D3(BJ), 2 runs (69 atoms): 284 to 406 s each on 16 vCPUs (AMD EPYC).", "searches for saddles and their ends with a learned potential, and not DFT, 4 runs (69 atoms): 8 to 138 s each on one shared H100.", "relaxations with a learned potential, and not DFT, 3 runs (69 atoms): 37 to 48 s each on one shared H100.", "checks of the proposed structures with the learned potential PET-MAD and D3(BJ), 3 runs (69 atoms): 15 to 30 s each on 8 vCPUs (AMD EPYC).", "search for the lowest product with the learned potential PET-MAD and D3(BJ) (69 atoms): 206 s on 16 vCPUs (AMD EPYC).", "r²SCAN+rVV10 relaxation in our DFT code, with the learned potential PET-MAD choosing the steps, 8 runs (64 to 69 atoms): 95 to 1,598 s each on 16 vCPUs (AMD EPYC, Intel Xeon).", "r²SCAN+rVV10 single point in our DFT code, with a search for lower electronic states, 8 runs (64 to 69 atoms): 474 to 2,685 s each on 16 vCPUs (AMD EPYC, Intel Xeon).", "r²SCAN+rVV10 relaxation of a molecule in our DFT code, with the learned potential PET-MAD choosing the steps (5 atoms): 64 s on 8 vCPUs (Intel Xeon).", "r²SCAN+rVV10 single point of a molecule in our DFT code, with a search for lower electronic states (5 atoms): 44 s on 8 vCPUs (Intel Xeon).", "rev-vdW-DF2 single point of a molecule in our DFT code, with a search for lower electronic states (5 atoms): 39 s on 8 vCPUs (AMD EPYC 9755).", "RPBE single point of a molecule in our DFT code, with a search for lower electronic states (5 atoms): 18 s on 8 vCPUs (AMD EPYC 9755).", "rev-vdW-DF2 single point in our DFT code, with a search for lower electronic states, 4 runs (64 to 69 atoms): 251 to 434 s each on 16 vCPUs (AMD EPYC, Intel Xeon).", "RPBE single point in our DFT code, with a search for lower electronic states, 4 runs (64 to 69 atoms): 260 to 750 s each on 16 vCPUs (AMD EPYC, Intel Xeon).", "r²SCAN+rVV10 force constants by finite differences in our DFT code, 4 runs (64 to 69 atoms): 198 to 3,621 s each on 16 vCPUs (AMD EPYC, Intel Xeon).", "r²SCAN+rVV10 force constants by finite differences in our DFT code (5 atoms): 179 s on 8 vCPUs (AMD EPYC 9755).", "r²SCAN+rVV10 search for saddles and their ends in our DFT code, with the learned potential PET-MAD choosing the steps (69 atoms): 4,305 s on 16 vCPUs (AMD EPYC)."]}